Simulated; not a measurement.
{"material": "amorphous Nb₂O₅ on AlGaAs₂", "family": "amorphous insulators on silicon, germanium and other cubic channels", "design": {"channel": "AlGaAs2", "host": "Nb", "guest": null, "share": 0.4, "nitrogen": 0}, "what": "one periodic stack of amorphous Nb₂O₅ and AlGaAs₂(001), with two interfaces", "formula": "Al24Ga24Nb36As40O102", "method": "A stack is periodic, with two abrupt interfaces on AlGaAs₂(001), and has no native oxide, interlayer, hydrogen or fixed charge. Both of the channel's faces end in Al and Ga. The insulator has just enough extra anions to take the electrons of the faces' cut bonds. The channel is an unstrained, ordered cell of eight atoms, and not a random alloy. The insulator was melted and quenched between the faces by the learned potential PET-MAD, with every mass set to 25 u, under restraints that keep the channel whole, its back bonds free of anions, the anions apart and the film unpolarised. Then r²SCAN relaxed it for up to about eight steps at one k-point, with the channel's inner planes held, and lined up the two sides by the potentials at their atoms. The insulator's edges are medians over 6 cells of the glass alone, which PET-MAD quenched and r²SCAN relaxed. They are from PBE0 with 1/ε∞ of exact exchange, in one snapshot of PET-MAD's zero-point and 300 K vibrations. The channel's edges are HSE06's at r²SCAN's lattice, with the valence edge raised as spin–orbit coupling raises r²SCAN's. The code is our DFT code, but for the channel's lattice and spin–orbit shift and the glass's ε∞, which are VASP's.", "check_against_measurements": {"summary": "This method failed its check, against internal photoemission from one group on 12 channels and photoemission from seven groups on silicon. Between channels, a change in the insulator's conduction edge over the channel's valence edge was 0.68 eV off (root mean square), where 0.5 was allowed and predicting no change gives 0.70. A change of insulator was 0.69 eV off for electrons, against 0.64, and 0.87 for holes, against 0.92. Without silica, both were about twice as far off as predicting no change. Against internal photoemission, the conduction edges of insulators other than silica lay 0.5 eV too low on silicon, on average, and 0.5 eV too high on germanium. Barriers for holes were 0.7 eV too high on average, and Al₂O₃'s and HfO₂'s on silicon 0.9 to 2.3 eV too high. Nine of the alloy channels weren't compared, SiGe among them. The channel's gap, which the barrier for electrons subtracts, is unchecked, as are the density, the permittivity and the bonds.", "properties": {}}, "caveats": ["The potential feels no long-range field, and it sets where the ions near the interface end up, and so the interface's dipole. Melting eight pairs again in r²SCAN moved their mean barriers by up to 0.7 eV, and the standard errors leave that out.", "A stack has a gap if r²SCAN gives it over 0.3 eV at its one k-point. The others are averaged in, and the mean is unsound if they are the majority.", "By our own rule, a cell is partly crystallised if its cations' strongest Bragg peak is over half a perfect crystal's. Glassy ones have 0.15 to 0.4 of it, and some lie between.", "The hybrid's gaps of these glasses can miss those of real films by about 2 eV either way. Silica's is 9.9 eV against a measured 8.9 (Afanas'ev and Stesmans, 2000)."], "this_stack": {"electron_barrier_ev": -0.838, "hole_barrier_ev": 4.371, "r2scan_gap_at_one_k_point_ev": 0.056}, "mean_of_all_stacks": {"electron_barrier_ev": -0.38, "hole_barrier_ev": 3.913, "percent_with_a_gap": 60.0}, "partly_crystallised": false, "strongest_bragg_peak_of_the_cations": 0.214, "mean_atom_of_the_channel_faces": {"bonds_to_insulator_anions": 2.125, "bonds_to_insulator_cations": 0.125, "bonds_along_the_face": 0.0, "share_with_under_four_bonds": 0.062}, "largest_force_left_ev_angstrom": 0.309, "quench_ps": 13.8, "structure_from_learned_potential": {"lattice_angstrom": [[11.347, 0.0, 0.0], [0.0, 11.347, 0.0], [0.0, 0.0, 38.81]], "sites_fractional": [["Al", 0.0069, 0.0074, 0.3718], ["Ga", 0.2061, 0.2176, 0.3674], ["Al", 0.9674, 0.5064, 0.3776], ["Ga", 0.2914, 0.7805, 0.3604], ["Al", 0.4868, 0.0128, 0.3761], ["Ga", 0.7628, 0.3056, 0.3696], ["Al", 0.5149, 0.5358, 0.3627], ["Ga", 0.7153, 0.7273, 0.3469], ["As", 0.1129, 0.3814, 0.3334], ["As", 0.3663, 0.1199, 0.3308], ["As", 0.1251, 0.8786, 0.331], ["As", 0.3754, 0.6275, 0.3245], ["As", 0.6225, 0.3867, 0.3283], ["As", 0.8678, 0.1302, 0.3355], ["As", 0.6166, 0.8994, 0.328], ["As", 0.88, 0.6167, 0.3257], ["Al", 0.998, 0.2503, 0.2962], ["Ga", 0.2481, 0.0006, 0.2928], ["Al", 0.0055, 0.7532, 0.2927], ["Ga", 0.2422, 0.49, 0.2939], ["Al", 0.4949, 0.2465, 0.2945], ["Ga", 0.7575, 0.0102, 0.2936], ["Al", 0.5029, 0.7572, 0.2913], ["Ga", 0.7503, 0.4967, 0.2901], ["As", 0.1246, 0.125, 0.2558], ["As", 0.3754, 0.375, 0.2558], ["As", 0.1246, 0.625, 0.2558], ["As", 0.3754, 0.875, 0.2558], ["As", 0.6246, 0.125, 0.2558], ["As", 0.8754, 0.375, 0.2558], ["As", 0.6246, 0.625, 0.2558], ["As", 0.8754, 0.875, 0.2558], ["Al", 0.0, 0.0, 0.2193], ["Ga", 0.25, 0.25, 0.2193], ["Al", 0.0, 0.5, 0.2193], ["Ga", 0.25, 0.75, 0.2193], ["Al", 0.5, 0.0, 0.2193], ["Ga", 0.75, 0.25, 0.2193], ["Al", 0.5, 0.5, 0.2193], ["Ga", 0.75, 0.75, 0.2193], ["As", 0.1246, 0.375, 0.1827], ["As", 0.3754, 0.125, 0.1827], ["As", 0.1246, 0.875, 0.1827], ["As", 0.3754, 0.625, 0.1827], ["As", 0.6246, 0.375, 0.1827], ["As", 0.8754, 0.125, 0.1827], ["As", 0.6246, 0.875, 0.1827], ["As", 0.8754, 0.625, 0.1827], ["Al", 0.0, 0.25, 0.1462], ["Ga", 0.25, 0.0, 0.1462], ["Al", 0.0, 0.75, 0.1462], ["Ga", 0.25, 0.5, 0.1462], ["Al", 0.5, 0.25, 0.1462], ["Ga", 0.75, 0.0, 0.1462], ["Al", 0.5, 0.75, 0.1462], ["Ga", 0.75, 0.5, 0.1462], ["As", 0.1246, 0.125, 0.1096], ["As", 0.3754, 0.375, 0.1096], ["As", 0.1246, 0.625, 0.1096], ["As", 0.3754, 0.875, 0.1096], ["As", 0.6246, 0.125, 0.1096], ["As", 0.8754, 0.375, 0.1096], ["As", 0.6246, 0.625, 0.1096], ["As", 0.8754, 0.875, 0.1096], ["Al", 0.0001, 0.9988, 0.0725], ["Ga", 0.2504, 0.2504, 0.0713], ["Al", 0.9979, 0.5032, 0.072], ["Ga", 0.2508, 0.7536, 0.0725], ["Al", 0.4916, 0.005, 0.0727], ["Ga", 0.7472, 0.2541, 0.0732], ["Al", 0.4975, 0.4987, 0.0722], ["Ga", 0.7516, 0.7525, 0.0741], ["As", 0.1195, 0.3774, 0.0348], ["As", 0.3863, 0.1406, 0.0357], ["As", 0.1305, 0.8801, 0.0358], ["As", 0.3782, 0.6318, 0.0365], ["As", 0.6232, 0.3749, 0.0356], ["As", 0.8704, 0.1254, 0.0382], ["As", 0.6162, 0.8686, 0.0406], ["As", 0.8872, 0.6464, 0.0371], ["Al", 0.0129, 0.2242, 0.0007], ["Ga", 0.2371, 0.0366, 0.0029], ["Al", 0.038, 0.7422, 0.9952], ["Ga", 0.2306, 0.5315, 0.0024], ["Al", 0.5639, 0.2356, 0.9872], ["Ga", 0.7209, 0.0106, 0.0072], ["Al", 0.5273, 0.7316, 0.9992], ["Ga", 0.7312, 0.5404, 0.0093], ["O", 0.8214, 0.4953, 0.9689], ["Nb", 0.9764, 0.4935, 0.6603], ["O", 0.8944, 0.0295, 0.7817], ["O", 0.2583, 0.2494, 0.5692], ["O", 0.4753, 0.7567, 0.4528], ["O", 0.5063, 0.3204, 0.4595], ["Nb", 0.887, 0.1248, 0.8233], ["Nb", 0.1249, 0.1967, 0.6525], ["O", 0.7021, 0.8477, 0.7863], ["O", 0.2994, 0.9839, 0.9576], ["O", 0.8772, 0.9288, 0.723], ["O", 0.0082, 0.1812, 0.7376], ["O", 0.003, 0.5836, 0.6186], ["O", 0.5136, 0.1643, 0.3907], ["Nb", 0.0333, 0.2271, 0.9159], ["O", 0.7935, 0.943, 0.9685], ["Nb", 0.5087, 0.6385, 0.4907], ["O", 0.6721, 0.2761, 0.7619], ["O", 0.1919, 0.4209, 0.8519], ["O", 0.5931, 0.9211, 0.854], ["O", 0.2512, 0.1044, 0.7522], ["Nb", 0.8542, 0.3725, 0.8594], ["Nb", 0.9081, 0.5602, 0.4944], ["O", 0.7129, 0.4424, 0.8352], ["O", 0.6743, 0.2971, 0.9581], ["O", 0.516, 0.0267, 0.9132], ["O", 0.27, 0.3119, 0.7912], ["O", 0.6002, 0.5174, 0.7713], ["O", 0.8974, 0.6397, 0.3996], ["O", 0.4872, 0.1307, 0.6978], ["O", 0.512, 0.0988, 0.8118], ["O", 0.3163, 0.4817, 0.9619], ["O", 0.9941, 0.016, 0.8464], ["O", 0.9467, 0.3759, 0.9063], ["Nb", 0.3257, 0.7993, 0.8447], ["O", 0.1755, 0.2928, 0.9336], ["Nb", 0.3234, 0.1589, 0.7139], ["O", 0.9139, 0.5704, 0.5428], ["O", 0.6273, 0.2234, 0.8764], ["O", 0.3622, 0.8297, 0.8911], ["Nb", 0.4741, 0.3678, 0.5317], ["O", 0.9355, 0.2658, 0.9613], ["Nb", 0.4487, 0.2921, 0.4132], ["O", 0.0914, 0.5184, 0.4054], ["O", 0.0923, 0.1638, 0.6085], ["O", 0.9667, 0.4773, 0.8427], ["O", 0.5762, 0.4727, 0.5067], ["O", 0.1528, 0.6179, 0.546], ["Nb", 0.2276, 0.5247, 0.5102], ["O", 0.9083, 0.2117, 0.8705], ["O", 0.5374, 0.5639, 0.872], ["O", 0.8057, 0.4397, 0.4779], ["O", 0.8613, 0.6969, 0.4747], ["O", 0.3293, 0.1774, 0.84], ["Nb", 0.5738, 0.944, 0.8077], ["O", 0.7335, 0.4174, 0.8969], ["O", 0.1113, 0.4072, 0.5354], ["Nb", 0.6464, 0.0662, 0.8816], ["Nb", 0.3108, 0.3545, 0.6014], ["Nb", 0.7064, 0.4211, 0.7843], ["O", 0.293, 0.2616, 0.4081], ["O", 0.9134, 0.8452, 0.8916], ["Nb", 0.6035, 0.1543, 0.7329], ["O", 0.1082, 0.108, 0.3849], ["O", 0.9294, 0.8154, 0.8136], ["Nb", 0.0805, 0.2583, 0.562], ["Nb", 0.1363, 0.2666, 0.7587], ["O", 0.1849, 0.8758, 0.8415], ["Nb", 0.9827, 0.5661, 0.7517], ["Nb", 0.8541, 0.8656, 0.7703], ["O", 0.6037, 0.7198, 0.5144], ["O", 0.4561, 0.4024, 0.5812], ["O", 0.0498, 0.3418, 0.6632], ["O", 0.3754, 0.6087, 0.5207], ["Nb", 0.8927, 0.7701, 0.4257], ["O", 0.4563, 0.4415, 0.3934], ["Nb", 0.1155, 0.5662, 0.8366], ["O", 0.28, 0.6477, 0.8371], ["Nb", 0.9048, 0.0875, 0.7118], ["Nb", 0.9045, 0.9345, 0.9354], ["Nb", 0.6512, 0.4166, 0.456], ["O", 0.0737, 0.2081, 0.8062], ["Nb", 0.5698, 0.4169, 0.8709], ["O", 0.6778, 0.343, 0.4144], ["O", 0.0676, 0.6861, 0.8643], ["O", 0.2554, 0.706, 0.4015], ["O", 0.5944, 0.664, 0.3774], ["O", 0.4522, 0.23, 0.7535], ["O", 0.6013, 0.0915, 0.989], ["O", 0.9835, 0.102, 0.6711], ["O", 0.0135, 0.163, 0.5345], ["O", 0.001, 0.0685, 0.927], ["O", 0.0561, 0.7529, 0.4428], ["O", 0.7528, 0.1499, 0.7071], ["O", 0.134, 0.1866, 0.8779], ["Nb", 0.0436, 0.5246, 0.5733], ["O", 0.8859, 0.385, 0.3848], ["O", 0.6048, 0.0204, 0.7571], ["O", 0.9335, 0.9032, 0.3991], ["O", 0.4301, 0.2587, 0.9642], ["O", 0.5064, 0.3591, 0.8242], ["O", 0.1274, 0.6306, 0.9836], ["O", 0.6008, 0.5649, 0.4477], ["O", 0.9968, 0.828, 0.9592], ["O", 0.065, 0.5452, 0.4812], ["O", 0.7734, 0.0349, 0.9068], ["O", 0.2267, 0.0908, 0.6794], ["O", 0.3205, 0.3843, 0.5119], ["O", 0.1178, 0.1275, 0.9878], ["O", 0.8468, 0.2866, 0.8137], ["Nb", 0.5577, 0.8, 0.4137], ["O", 0.2813, 0.2777, 0.6437], ["O", 0.0213, 0.5669, 0.7044], ["Nb", 0.3358, 0.3488, 0.9376], ["O", 0.8291, 0.4714, 0.6643], ["O", 0.7219, 0.7892, 0.4245], ["O", 0.624, 0.6269, 0.9873], ["O", 0.913, 0.7206, 0.7526], ["O", 0.2024, 0.4704, 0.5996], ["O", 0.7405, 0.0645, 0.8331], ["Nb", 0.1884, 0.2599, 0.8387], ["Nb", 0.0101, 0.8542, 0.853], ["Nb", 0.1616, 0.6303, 0.432], ["O", 0.5282, 0.2283, 0.5298], ["O", 0.2752, 0.569, 0.4637], ["O", 0.9787, 0.3712, 0.5853], ["O", 0.4318, 0.8535, 0.8083], ["O", 0.0676, 0.4103, 0.7581], ["O", 0.5719, 0.9589, 0.4127], ["Nb", 0.4275, 0.2404, 0.8025], ["O", 0.4185, 0.8641, 0.3801], ["O", 0.0851, 0.6084, 0.7909], ["O", 0.235, 0.2988, 0.718], ["Nb", 0.414, 0.9153, 0.9326], ["Nb", 0.8067, 0.3696, 0.9428], ["O", 0.4806, 0.8113, 0.9623], ["O", 0.8453, 0.4886, 0.7626], ["O", 0.4294, 0.3694, 0.8976]]}, "structure_after_r2scan": {"lattice_angstrom": [[11.347, 0.0, 0.0], [0.0, 11.347, 0.0], [0.0, 0.0, 38.81]], "sites_fractional": [["Al", 0.0071, 0.0002, 0.3715], ["Ga", 0.203, 0.212, 0.3673], ["Al", 0.9638, 0.5007, 0.3759], ["Ga", 0.2904, 0.7727, 0.3606], ["Al", 0.4865, 0.9989, 0.3767], ["Ga", 0.7638, 0.2922, 0.3684], ["Al", 0.5164, 0.5268, 0.3624], ["Ga", 0.7163, 0.7238, 0.3486], ["As", 0.1128, 0.3775, 0.3335], ["As", 0.365, 0.1156, 0.3314], ["As", 0.1258, 0.8734, 0.3314], ["As", 0.3748, 0.6212, 0.325], ["As", 0.6238, 0.3802, 0.3281], ["As", 0.8682, 0.1257, 0.3354], ["As", 0.6172, 0.895, 0.3286], ["As", 0.8779, 0.6149, 0.3253], ["Al", 0.9967, 0.2486, 0.2957], ["Ga", 0.2462, 0.9979, 0.2927], ["Al", 0.0037, 0.7518, 0.2925], ["Ga", 0.2401, 0.489, 0.2934], ["Al", 0.4924, 0.244, 0.2944], ["Ga", 0.7553, 0.0075, 0.2933], ["Al", 0.5005, 0.7534, 0.2917], ["Ga", 0.748, 0.4947, 0.2899], ["As", 0.1246, 0.125, 0.2558], ["As", 0.3754, 0.375, 0.2558], ["As", 0.1246, 0.625, 0.2558], ["As", 0.3754, 0.875, 0.2558], ["As", 0.6246, 0.125, 0.2558], ["As", 0.8754, 0.375, 0.2558], ["As", 0.6246, 0.625, 0.2558], ["As", 0.8754, 0.875, 0.2558], ["Al", 0.0, 0.0, 0.2193], ["Ga", 0.25, 0.25, 0.2193], ["Al", 0.0, 0.5, 0.2193], ["Ga", 0.25, 0.75, 0.2193], ["Al", 0.5, 0.0, 0.2193], ["Ga", 0.75, 0.25, 0.2193], ["Al", 0.5, 0.5, 0.2193], ["Ga", 0.75, 0.75, 0.2193], ["As", 0.1246, 0.375, 0.1827], ["As", 0.3754, 0.125, 0.1827], ["As", 0.1246, 0.875, 0.1827], ["As", 0.3754, 0.625, 0.1827], ["As", 0.6246, 0.375, 0.1827], ["As", 0.8754, 0.125, 0.1827], ["As", 0.6246, 0.875, 0.1827], ["As", 0.8754, 0.625, 0.1827], ["Al", 0.0, 0.25, 0.1462], ["Ga", 0.25, 0.0, 0.1462], ["Al", 0.0, 0.75, 0.1462], ["Ga", 0.25, 0.5, 0.1462], ["Al", 0.5, 0.25, 0.1462], ["Ga", 0.75, 0.0, 0.1462], ["Al", 0.5, 0.75, 0.1462], ["Ga", 0.75, 0.5, 0.1462], ["As", 0.1246, 0.125, 0.1096], ["As", 0.3754, 0.375, 0.1096], ["As", 0.1246, 0.625, 0.1096], ["As", 0.3754, 0.875, 0.1096], ["As", 0.6246, 0.125, 0.1096], ["As", 0.8754, 0.375, 0.1096], ["As", 0.6246, 0.625, 0.1096], ["As", 0.8754, 0.875, 0.1096], ["Al", 0.0002, 0.9987, 0.0722], ["Ga", 0.2532, 0.2494, 0.0725], ["Al", 0.997, 0.5047, 0.0723], ["Ga", 0.249, 0.7583, 0.072], ["Al", 0.4896, 0.0065, 0.0721], ["Ga", 0.7479, 0.2546, 0.0731], ["Al", 0.4975, 0.5, 0.0716], ["Ga", 0.7518, 0.7518, 0.0743], ["As", 0.1288, 0.3831, 0.0365], ["As", 0.3867, 0.1463, 0.0336], ["As", 0.1296, 0.8874, 0.0322], ["As", 0.3802, 0.6386, 0.036], ["As", 0.6278, 0.378, 0.0344], ["As", 0.8708, 0.1237, 0.0368], ["As", 0.6181, 0.8709, 0.0404], ["As", 0.8867, 0.6458, 0.036], ["Al", 0.0151, 0.2385, 0.0051], ["Ga", 0.2383, 0.0456, 0.9988], ["Al", 0.0336, 0.7396, 0.9949], ["Ga", 0.2341, 0.538, 0.0022], ["Al", 0.5718, 0.2388, 0.9872], ["Ga", 0.7185, 0.0098, 0.0051], ["Al", 0.5296, 0.7378, 0.9986], ["Ga", 0.7319, 0.5435, 0.0063], ["O", 0.8191, 0.5071, 0.9638], ["Nb", 0.9772, 0.4561, 0.6492], ["O", 0.8876, 0.0043, 0.7731], ["O", 0.2286, 0.2135, 0.5665], ["O", 0.4833, 0.7293, 0.4543], ["O", 0.4985, 0.3121, 0.4606], ["Nb", 0.8856, 0.1088, 0.8152], ["Nb", 0.1233, 0.1664, 0.6544], ["O", 0.7051, 0.8147, 0.7867], ["O", 0.3018, 0.9943, 0.9535], ["O", 0.8852, 0.8877, 0.7206], ["O", 0.0053, 0.1663, 0.741], ["O", 0.0217, 0.5821, 0.6169], ["O", 0.5047, 0.1488, 0.3929], ["Nb", 0.0581, 0.2168, 0.9312], ["O", 0.7844, 0.9382, 0.9653], ["Nb", 0.522, 0.6083, 0.4899], ["O", 0.6487, 0.2685, 0.7568], ["O", 0.1916, 0.4037, 0.852], ["O", 0.6163, 0.8929, 0.8565], ["O", 0.2276, 0.075, 0.7543], ["Nb", 0.8431, 0.3325, 0.8577], ["Nb", 0.9106, 0.5409, 0.495], ["O", 0.7197, 0.4327, 0.8302], ["O", 0.6852, 0.2948, 0.9571], ["O", 0.518, 0.0346, 0.9066], ["O", 0.2703, 0.2755, 0.7946], ["O", 0.6107, 0.5144, 0.769], ["O", 0.8989, 0.6374, 0.3986], ["O", 0.486, 0.1017, 0.7017], ["O", 0.5144, 0.0715, 0.823], ["O", 0.3279, 0.4984, 0.9611], ["O", 0.0042, 0.9992, 0.836], ["O", 0.9365, 0.3249, 0.9054], ["Nb", 0.3325, 0.7693, 0.8489], ["O", 0.2028, 0.3055, 0.9307], ["Nb", 0.3201, 0.1221, 0.718], ["O", 0.9218, 0.5607, 0.5439], ["O", 0.6712, 0.2258, 0.8684], ["O", 0.374, 0.8165, 0.8942], ["Nb", 0.4685, 0.3283, 0.5208], ["O", 0.9474, 0.2905, 0.966], ["Nb", 0.444, 0.2818, 0.4135], ["O", 0.0861, 0.5099, 0.4047], ["O", 0.0697, 0.1411, 0.6113], ["O", 0.9649, 0.4342, 0.8423], ["O", 0.5885, 0.4396, 0.5064], ["O", 0.1679, 0.5966, 0.5447], ["Nb", 0.2316, 0.4967, 0.5076], ["O", 0.8981, 0.1772, 0.8606], ["O", 0.5381, 0.5743, 0.8588], ["O", 0.8154, 0.4157, 0.4786], ["O", 0.8615, 0.6724, 0.4744], ["O", 0.3233, 0.168, 0.8485], ["Nb", 0.5852, 0.9128, 0.8114], ["O", 0.7373, 0.4222, 0.8936], ["O", 0.0919, 0.3869, 0.5384], ["Nb", 0.6519, 0.0645, 0.8757], ["Nb", 0.3082, 0.3127, 0.5957], ["Nb", 0.7056, 0.4049, 0.7804], ["O", 0.2882, 0.2587, 0.4087], ["O", 0.9253, 0.8467, 0.8879], ["Nb", 0.6009, 0.1255, 0.7357], ["O", 0.1053, 0.1034, 0.3852], ["O", 0.9456, 0.7987, 0.8076], ["Nb", 0.0549, 0.2461, 0.5675], ["Nb", 0.1385, 0.2397, 0.7611], ["O", 0.1932, 0.8539, 0.8469], ["Nb", 0.9813, 0.5285, 0.7443], ["Nb", 0.855, 0.826, 0.7678], ["O", 0.6143, 0.6859, 0.5154], ["O", 0.4475, 0.3486, 0.571], ["O", 0.0553, 0.3101, 0.665], ["O", 0.3858, 0.5626, 0.5183], ["Nb", 0.8935, 0.7636, 0.4257], ["O", 0.461, 0.4287, 0.3929], ["Nb", 0.1013, 0.5421, 0.8339], ["O", 0.2665, 0.6261, 0.8393], ["Nb", 0.9061, 0.0517, 0.7181], ["Nb", 0.8987, 0.9265, 0.9337], ["Nb", 0.6611, 0.3901, 0.4567], ["O", 0.0669, 0.1998, 0.8076], ["Nb", 0.5791, 0.4303, 0.8649], ["O", 0.6783, 0.3143, 0.4158], ["O", 0.0453, 0.6646, 0.8584], ["O", 0.252, 0.6962, 0.4017], ["O", 0.5942, 0.6552, 0.378], ["O", 0.4428, 0.1721, 0.7615], ["O", 0.601, 0.0922, 0.9859], ["O", 0.9913, 0.0732, 0.6782], ["O", 0.9666, 0.1635, 0.5417], ["O", 0.9921, 0.0629, 0.9299], ["O", 0.0544, 0.7389, 0.4438], ["O", 0.7534, 0.1093, 0.712], ["O", 0.1115, 0.1836, 0.8832], ["Nb", 0.0546, 0.5192, 0.5725], ["O", 0.8743, 0.3864, 0.3849], ["O", 0.6047, 0.9994, 0.7638], ["O", 0.9336, 0.8954, 0.399], ["O", 0.4426, 0.2744, 0.9635], ["O", 0.5094, 0.3397, 0.8235], ["O", 0.1246, 0.6287, 0.9828], ["O", 0.6162, 0.5399, 0.4478], ["O", 0.9895, 0.8213, 0.9579], ["O", 0.0674, 0.5265, 0.4813], ["O", 0.7708, 0.0202, 0.9018], ["O", 0.2321, 0.0626, 0.6811], ["O", 0.3011, 0.3471, 0.5077], ["O", 0.119, 0.156, 0.9788], ["O", 0.8333, 0.2644, 0.8061], ["Nb", 0.5582, 0.7871, 0.4147], ["O", 0.2771, 0.2364, 0.638], ["O", 0.0085, 0.527, 0.6971], ["Nb", 0.3562, 0.3688, 0.9365], ["O", 0.8291, 0.4432, 0.6521], ["O", 0.7217, 0.7774, 0.4254], ["O", 0.6205, 0.6292, 0.9854], ["O", 0.9039, 0.6791, 0.7493], ["O", 0.2125, 0.4393, 0.5964], ["O", 0.7419, 0.0374, 0.8267], ["Nb", 0.1771, 0.2432, 0.8438], ["Nb", 0.0191, 0.8444, 0.8495], ["Nb", 0.1594, 0.618, 0.4316], ["O", 0.5223, 0.1886, 0.5206], ["O", 0.2751, 0.5505, 0.4626], ["O", 0.9837, 0.3726, 0.5974], ["O", 0.4378, 0.8256, 0.814], ["O", 0.0837, 0.39, 0.7538], ["O", 0.5696, 0.9459, 0.4145], ["Nb", 0.426, 0.2083, 0.8095], ["O", 0.4165, 0.8536, 0.3815], ["O", 0.0723, 0.5766, 0.7884], ["O", 0.2509, 0.2674, 0.7198], ["Nb", 0.4227, 0.9243, 0.9309], ["Nb", 0.8097, 0.3741, 0.9402], ["O", 0.4883, 0.8276, 0.9624], ["O", 0.8461, 0.4471, 0.7543], ["O", 0.4582, 0.3866, 0.8971]]}, "definitions": "The barrier for holes is the channel's valence edge less the insulator's, and that for electrons is the insulator's conduction edge less the channel's. By our own rule, the glass's valence edge passes over one filled level for every 20 anions, which in oxides usually puts it 0.2 to 0.7 eV under the highest, and with nitrogen can put it further. Its conduction edge passes over up to as many empty levels that are spread over fewer than ten atoms.", "run_times": ["r²SCAN and HSE06 on the channel's crystal in our DFT code (8 atoms): 41 s on 16 vCPUs (AMD EPYC).", "melt, quench and vibrations of the glass with PET-MAD, 6 runs (98 atoms): 1,696 to 1,790 s each on 4 vCPUs (Intel Xeon).", "r²SCAN relaxation of the glass in our DFT code, 6 runs (98 atoms): 217 to 749 s each on 16 vCPUs (AMD EPYC, Intel Xeon).", "levels of the glass in our DFT code, once with HSE06 and twice with dielectric-dependent PBE0, 6 runs (98 atoms): 242 to 459 s each on 16 vCPUs (AMD EPYC).", "melt and quench of the insulator on the channel with PET-MAD, 10 runs (226 atoms): 502 to 2,036 s each on 16 vCPUs (AMD EPYC, Intel Xeon).", "r²SCAN relaxation of the stack in our DFT code, 10 runs (226 atoms): 325 to 538 s each on 16 vCPUs (AMD EPYC, Intel Xeon)."]}